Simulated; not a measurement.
{"formula": "Ca2Pt2Zn3", "space_group": "C2/m", "property": "optical response and colour of a metal", "method": {"name": "r²SCAN", "program": "dft", "known_error": "In our tests on 21 metals, its reflectance near 633 nm missed the measured one by 4 percentage points in the median, but by 19 to 28 in copper, TiN and AuAl₂, and in an earlier test by 38 in VN."}, "notes": ["The spectrum is that of independent particles, without local fields or spin–orbit coupling. The free electrons' damping isn't calculated, but taken as 0.1 eV. The transitions between bands are smeared by 0.1 eV, and their lifetimes, which would smooth peaks and dips, are left out.", "A reflectance is a flat surface's at normal incidence, and the colour is that of its mirror reflection in daylight. They and ε are means over polarisations. The film is free-standing and has that mean ε, and the sunlight is AM1.5G. The sphere is far smaller than the wavelength, and a value for a range is a mean over photon energy. The dip is the lowest clear local minimum from 390 to 750 nm, and its place is only rough.", "The lowest plasmon is taken as the first energy at which ε₁ rises through zero with an ε₂ under 2, or under 5 if that zero is sharp. The strongest peak of energy loss can lie far higher. Over 8 eV ε₁ often grazes zero, so the plasmon can be many eV wide, and another zero could have counted. Its energy hasn't been tested against measurement."], "values": {"unscreened_plasma_energy_of_free_electrons_eV": 4.77, "least_unscreened_plasma_energy_over_polarisations_eV": 3.82, "polarisation_of_plasmon_and_onset": "in the direction in which the crystal conducts best", "lowest_plasmon_eV": 11.77, "interband_onset_eV": null, "reflectance_percent": {"450 nm": 45, "550 nm": 60, "633 nm": 67, "650 nm": 68}, "permittivity_at_633_nm": {"ε1": -11, "ε2": 9.8}, "dip_in_reflectance": {"wavelength_nm": 410, "reflectance_percent": 38}, "interband_ε2": {"0.5 eV": 57, "0.75 eV": 53, "1 eV": 44, "1.25 eV": 29, "1.5 eV": 18, "2 eV": 9.0, "3 eV": 6.5, "5 eV": 5.6}, "plasmonic_quality_−ε1/ε2_at_633_nm": 1.1, "colour_CIELAB": {"L*": 82, "a*": 1, "b*": 15, "C*": 15}, "sunlight_absorbed_by_an_opaque_piece_percent": 34, "daylight_through_a_10_nm_film_percent": 44, "width_of_hyperbolic_range_eV": 0.0, "absorption_of_a_small_sphere_in_water_um2_per_um3": {"400 to 700 nm": 28, "700 to 1350 nm": 5.2}, "mean_interband_ε2_from_800_to_2500_nm": 39}, "structure": {"cell": {"a": 10.286, "b": 4.135, "c": 7.104, "beta": 114.89}, "sites": [["Ca", "4i", 0.3573, 0, 0.2285], ["Pt", "4i", 0.366, 0, 0.7966], ["Zn", "2a", 0, 0, 0], ["Zn", "4i", 0.1475, 0, 0.4383]], "relaxed_in": "r²SCAN", "starting_structure": "a calculated one from the Alexandria database"}, "ground_state": {"method": "r²SCAN", "program": "dft", "energy_above_hull_meV_per_atom": 28, "magnetic_order": "none"}, "notes_on_the_results": {"notes": ["The free electrons' plasma energy is 4.77 eV (5.2 along b, 5.2 at 43° from c and 3.8 at 19° from a). The plasmon is given for light polarised in the direction in which the crystal conducts best. That polarisation's ε₁ first rises through zero at 7.53 eV, but with an ε₂ of 2.3 that is too damped to count as a plasmon. With such a loss a zero counts only if its width is under a fifth of its energy, and this one's width is 2.60 eV. The lowest zero that is sharp, or has little loss, is the plasmon at 11.77 eV.", "Up to 8 eV, the mean ε₂ of the transitions between bands has a local peak of 7.8 at 3.3 eV. For light polarised in the direction in which the crystal conducts best, the ε₂ of the transitions between bands is already over 1 at 0.3 eV, the lowest energy that is looked at, so no onset is given. A clear window, in which it stays under 1 just above the plasmon, is looked for only where the plasmon lies under 5 eV.", "At 633 nm, by axis, ε is −18 + 13i along b, −12 + 8.8i at 43° from c and −3.4 + 7.9i at 18° from a. Depending on the polarisation, the reflectance runs from 50 to 78%, a contrast of 28 points.", "The absorption of a small sphere of it in water has no strong, clear peak between 0.5 and 5 eV, but rises to 81 μm² per μm³ by 5 eV. The sphere's plasmon needs ε₁ near −3.5 and a small ε₂.", "From 2.42 eV to 5.07 eV, ε₁ is negative for one polarisation and positive for another, and that is the widest of several such stretches. But to count as hyperbolic it has to be larger in size than ε₂ in both, and no such range is 0.05 eV wide. Within that stretch it comes nearest at 3.10 eV, where ε is −3.1 + 6.0i along b and 2.9 + 5.6i at 20° from a."]}, "run_times": {"this_property": ["r²SCAN single point with independent-particle optics (7 atoms, 450 k-points, 108 bands, k·p interpolation between the k-points): 1.7 min on 4 vCPUs (AMD EPYC)."]}}